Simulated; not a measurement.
{"formula": "HfZrS4", "space_group": "C2/m", "property": "lattice thermal conductivity", "of": {"temperature_K": 600}, "method": {"name": "the phonons' Boltzmann equation with three-phonon, four-phonon and isotope scattering, and wave-like tunnelling between branches, on forces from r²SCAN+rVV10", "program": "The DFT code, phono3py 4.13 and FourPhonon 1.3, with our own scripts for the force constants", "known_error": "In our tests near 300 K, some in PBEsol, crystals that were too anharmonic for this method or had imaginary modes came out at 0.3 to 4 times the measured value."}, "notes": ["Hf and Zr are ordered here on sites with like surroundings, over which a real sample may mix them at random. The conductivity is the ordered model's. Scattering by disorder is left out, so the disordered alloy's may be several times lower, above all where it mixes unlike masses.", "An element's sites are numbered in the order in which the structure lists them.", "Wavevectors q are in the reciprocal axes of the conventional cell.", "The values leave out spin–orbit coupling.", "The remaining notes are on the crystal's structure and ground state.", "The gap in r²SCAN+rVV10 is typically 20 to 30% too narrow, by our tests."], "caution": "Some of these results are doubtful; see the notes after them.", "values": {"conductivity_W_per_m_K": null}, "structure": {"cell": {"a": 12.184, "b": 3.655, "c": 6.333, "beta": 99.98}, "sites": [["Hf", "2a", 0, 0, 0], ["Zr", "2d", 0, 0.5, 0.5], ["S", "4i", 0.1201, 0, 0.3706], ["S", "4i", 0.3804, 0, 0.1241]], "relaxed_in": "r²SCAN+rVV10", "starting_structure": "a calculated one from the Alexandria database"}, "ground_state": {"method": "r²SCAN+rVV10", "program": "dft", "energy_above_hull_meV_per_atom": 8, "magnetic_order": "none"}, "notes_on_the_results": {"notes": ["The conductivity isn't settled, since at 600 K the calculated widths of its phonons are on average 8.7% of their frequencies, and we trust this perturbation theory only up to 8%. The fitted force constants give no imaginary phonon.", "The solution itself came to 3.65 W/(m K), as a mean over directions. That and the figures below may be far off, and count as no values. In our tests, crystals that were too anharmonic mostly came out at 0.4 to 0.9 times their measured conductivities, but CuI at 4 times. The force constants were fitted to the forces in 244 randomly displaced supercells, with Born charges found by perturbation theory with r²SCAN.", "By direction, the solution came to 0.86 W/(m K) along a, 5.47 along b and 4.74 along c, and its principal values are 0.73, 4.74 and 5.47. The lowest lies along the normal to b and c. Across weak bonds the value is the least sure: in three layered crystals, other random supercells moved it by 11 to 24%, and the ratio of the best direction to the worst by up to 37%.", "The heat capacity is 1.74 MJ/(m³ K). In displacements as large as classical thermal motion's, the cubic forces are 23% of the harmonic ones. The strongest bonds set that figure, which says little of a loosely held atom. Over all the modes, most of which carry little heat, the phonons' widths are on average 8.7% of their frequencies. Four-phonon collisions make 19% of the scattering of those that carry the heat.", "Half of the heat is carried by phonons below 39 cm⁻¹, and nine tenths below 132, in a spectrum that reaches 348. Half is carried by free paths of over 29 nm, in modes that hold 1.0% of the heat capacity. Half is carried by phonons that are faster than 3.1 km/s, and half by those that live longer than 10 ps. These medians follow whichever modes still carry the heat, so more scattering can raise them. Those figures are of the mean over directions. In the worst one, half of the heat is carried by modes that hold 0.23% of the heat capacity, and the carriers' velocities have a median component that way of 1.5 km/s, and their lifetimes a median of 16 ps. In the best, those are 0.79%, 2.9 km/s and 6.0 ps.", "By frequency, in steps of 20 cm⁻¹ from zero, the shares of the heat are 13, 39, 13, 9, 7, 6, 5, 3 and 1%, with 4% above 180. By branch, counted from the lowest at each wavevector, the first 6 carry 16, 25, 27, 16, 9 and 2%, and the other 12 together 4%.", "These are the 8 modes with the largest shares of the heat on this mesh of 2,090 wavevectors, each with its number of equivalent wavevectors, its frequency, speed and lifetime, and their joint share: branch 3 at q = (1/5, 1/19, 0), ×4, 27 cm⁻¹, 5.2 km/s, 41 ps, 3.1%; branch 3 at q = (0, 0, 1/11), ×2, 26 cm⁻¹, 5.4 km/s, 58 ps, 2.5%; branch 2 at q = (1/5, 1/19, 0), ×4, 17 cm⁻¹, 3.2 km/s, 74 ps, 2.1%; branch 3 at q = (1/5, 0, −1/11), ×2, 27 cm⁻¹, 5.3 km/s, 47 ps, 2.1%; branch 3 at q = (0, 1/19, 0), ×2, 26 cm⁻¹, 5.4 km/s, 45 ps, 2.0%; branch 2 at q = (0, 1/19, 0), ×2, 16 cm⁻¹, 3.3 km/s, 110 ps, 1.9%; branch 2 at q = (0, 0, 1/11), ×2, 16 cm⁻¹, 3.3 km/s, 110 ps, 1.8%; branch 2 at q = (1/5, 0, −1/11), ×2, 17 cm⁻¹, 3.2 km/s, 86 ps, 1.4%. The modes nearest Γ also stand for the longer waves that the mesh misses, so their shares, and those of the lowest frequencies, depend on the mesh. The four-phonon rates are sampled at random, so the lifetime and share of a mode that is scattered mostly that way can be far off.", "It would be 27% higher without four-phonon scattering, the same with one isotope of each element, and 4% lower by relaxation times, which treat every collision as resisting the flow. Tunnelling between modes gives 6% of it, or 0.20 W/(m K), which is left out of the shares of the heat above. Our own correction for the longest sound waves, which phono3py's mesh samples poorly, gives 9% of the conductivity. In grains of 100 nm, whose walls scatter every phonon, it is 2.51 W/(m K), or 69% as much. That includes 0.20 W/(m K) of tunnelling, which was calculated again with the walls' scattering added to the modes' widths. Of the heat in those grains, tunnelling aside, half is carried below 58 cm⁻¹ and nine tenths below 148, and the lowest three branches carry 57%. With tunnelling, the conductivity within such a grain is 0.67 W/(m K) along a, 3.88 along b and 3.06 along c. Tunnelling isn't calculated again for the mean values without four-phonon scattering and with one isotope of each element, but is held at 0.20 W/(m K).", "By the fitted force constants, the lowest optical mode at Γ is 60 cm⁻¹, moving the atoms mostly along a, with 49% of its kinetic energy on Zr, 38% on Hf and 13% on S; and the lowest mode of the waves that double the cell, at the zone-boundary point q = (1, 0, 0), is 16 cm⁻¹, moving the atoms mostly along b, with 47% of its kinetic energy on Hf, 30% on S (15% on S2 and 15% on S1) and 23% on Zr. Under 40 cm⁻¹ the fit can be off by tens of cm⁻¹, and can hide a weak instability. A mode can be low because its atoms are heavy, so these shares needn't show which atom is held most loosely.", "At 600 K its phonons are strongly damped. Heat then also shifts their frequencies, which is left out, and can change the value by a third or more.", "A separate calculation of its harmonic spectrum, by frozen waves, found no imaginary mode at its own wavevectors."]}, "run_times": {"this_property": ["Drawing of randomly displaced supercells: 2 s on 4 vCPUs (AMD EPYC).", "r²SCAN+rVV10 single point, 114 runs: from 6 s (24 atoms, 15 k-points) to 17 s (30 atoms, 32 k-points) on 16 vCPUs, summing to 17 min.", "r²SCAN+rVV10 single point, 134 runs: from 10 s (18 atoms, 12 k-points) to 29 s (30 atoms, 2×2×2 k-mesh) on 4 vCPUs (AMD EPYC), summing to 39 min.", "r²SCAN DFPT permittivity and Born charges with their ground state (6 atoms, 160 k-points, further k-points of its own for the field's response): 31 s on 16 vCPUs (AMD EPYC).", "phono3py and FourPhonon, phonon Boltzmann transport with three-phonon scattering and randomly sampled four-phonon processes, after a fit of force constants to given forces (6 atoms, 2,090 three-phonon q-points): 5.8 min on 16 vCPUs (AMD EPYC).", "Together these used 8.9 vCPU-hours."]}}